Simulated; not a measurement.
{"formula": "Ca5PdPt4", "space_group": "P4/mmm", "property": "optical response and colour of a metal", "method": {"name": "r²SCAN", "program": "dft", "known_error": "In our tests on 21 metals, its reflectance near 633 nm missed the measured one by 4 percentage points in the median, but by 19 to 28 in copper, TiN and AuAl₂, and in an earlier test by 38 in VN."}, "notes": ["The spectrum is that of independent particles, without local fields or spin–orbit coupling. The free electrons' damping isn't calculated, but taken as 0.1 eV. The transitions between bands are smeared by 0.1 eV, and their lifetimes, which would smooth peaks and dips, are left out.", "A reflectance is a flat surface's at normal incidence, and the colour is that of its mirror reflection in daylight. They and ε are means over polarisations. The film is free-standing and has that mean ε, and the sunlight is AM1.5G. The sphere is far smaller than the wavelength, and a value for a range is a mean over photon energy.", "The lowest plasmon is taken as the first energy at which ε₁ rises through zero with an ε₂ under 2, or under 5 if that zero is sharp. The strongest peak of energy loss can lie far higher. Over 8 eV ε₁ often grazes zero, so the plasmon can be many eV wide, and another zero could have counted. Its energy hasn't been tested against measurement."], "values": {"unscreened_plasma_energy_of_free_electrons_eV": 3.61, "least_unscreened_plasma_energy_over_polarisations_eV": 3.39, "polarisation_of_plasmon_and_onset": "along c", "lowest_plasmon_eV": 10.37, "interband_onset_eV": null, "reflectance_percent": {"450 nm": 60, "550 nm": 70, "633 nm": 75, "650 nm": 75}, "permittivity_at_633_nm": {"ε1": -16, "ε2": 13}, "interband_ε2": {"0.5 eV": 48, "0.75 eV": 40, "1 eV": 51, "1.25 eV": 54, "1.5 eV": 33, "2 eV": 12, "3 eV": 4.8, "5 eV": 3.8}, "plasmonic_quality_−ε1/ε2_at_633_nm": 1.2, "colour_CIELAB": {"L*": 87, "a*": 2, "b*": 9, "C*": 9}, "sunlight_absorbed_by_an_opaque_piece_percent": 32, "daylight_through_a_10_nm_film_percent": 37, "width_of_hyperbolic_range_eV": 0.0, "absorption_of_a_small_sphere_in_water_um2_per_um3": {"400 to 700 nm": 31, "700 to 1350 nm": 3.1}, "mean_interband_ε2_from_800_to_2500_nm": 46}, "structure": {"cell": {"a": 3.482, "c": 17.272}, "sites": [["Ca", "1a", 0, 0, 0], ["Ca", "2g", 0, 0, 0.1983], ["Ca", "2g", 0, 0, 0.3958], ["Pd", "1d", 0.5, 0.5, 0.5], ["Pt", "2h", 0.5, 0.5, 0.0995], ["Pt", "2h", 0.5, 0.5, 0.2989]], "relaxed_in": "r²SCAN", "starting_structure": "a calculated one from the Alexandria database"}, "ground_state": {"method": "r²SCAN", "program": "dft", "energy_above_hull_meV_per_atom": 41, "magnetic_order": "none"}, "notes_on_the_results": {"notes": ["The free electrons' plasma energy is 3.61 eV (3.4 across c and 4.0 along c). The plasmon is given for light polarised along c, where the crystal conducts best. That polarisation's ε₁ first rises through zero at 0.74 eV, but with an ε₂ of 46 that is too damped to count as a plasmon. The lowest zero that is sharp, or has little loss, is the plasmon at 10.37 eV.", "Up to 8 eV, the mean ε₂ of the transitions between bands has local peaks of 59 at 1.2 eV and 7.4 at 5.7 eV. For light polarised along c, the ε₂ of the transitions between bands is already over 1 at 0.3 eV, the lowest energy that is looked at, so no onset is given. A clear window, in which it stays under 1 just above the plasmon, is looked for only where the plasmon lies under 5 eV.", "Between 0.5 and 5 eV, a small sphere of it in water absorbs with its most prominent peak at 3.23 eV, where its cross-section for each volume is 79 μm² per μm³ and ε is −2.4 + 4.0i. The sphere's plasmon needs ε₁ near −3.5 and a small ε₂.", "From 5.78 eV to 5.94 eV, ε₁ is negative for one polarisation and positive for another, and that is the widest of several such stretches. But to count as hyperbolic it has to be larger in size than ε₂ in both, and no such range is 0.05 eV wide. Within that stretch it comes nearest at 5.83 eV, where ε is 0.37 + 6.6i across c and −0.39 + 6.7i along c."]}, "run_times": {"this_property": ["r²SCAN single point with independent-particle optics (10 atoms, 324 k-points, 162-point k-mesh for the optics, 181 bands, k·p interpolation between the k-points): 2.1 min on 4 vCPUs (AMD EPYC)."]}}